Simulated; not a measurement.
{"formula": "ZnNiF4", "space_group": "C2/c", "property": "band gap", "method": {"name": "HSE06, without phonons or spin–orbit coupling", "program": "dft", "known_error": "In our tests on 44 magnetic insulators of 3d metals, HSE06 missed the measured gap, mostly an edge of absorption, by 0.7 eV on average, and was usually too wide."}, "notes": ["Whether the gap is direct is judged in the zone of the magnetic cell, which is twice as large as the crystal's primitive cell and folds its bands.", "Excitations within a partly filled d shell can absorb light far below this gap.", "The remaining notes are on the crystal's structure and ground state.", "r²SCAN+U can choose the wrong magnetic order, or give one to a crystal that really has none."], "caution": "The crystal's structure or ground state is in some doubt; see the notes after the results.", "structure": {"cell": {"a": 6.852, "b": 10.877, "c": 4.916, "beta": 133.9}, "sites": [["Zn", "4e", 0, 0.1624, 0.25], ["Ni", "4e", 0, 0.5814, 0.25], ["F", "8f", 0.1883, 0.2981, 0.6881], ["F", "8f", 0.2439, 0.4519, 0.3039]], "relaxed_in": "r²SCAN+U (U = 2.4 eV on Ni)", "starting_structure": "a calculated one from the Alexandria database"}, "values": {"band_gap_eV": 5.81, "gap_type": "indirect, but nearly direct", "least_direct_gap_eV": 5.82, "sizes_of_the_largest_moments_within_atomic_spheres_μB": {"Ni": 1.77}}, "ground_state": {"method": "r²SCAN+U", "program": "dft", "energy_above_hull_meV_per_atom": 61, "band_gap_eV": 4.66, "magnetic_order": "antiferromagnetic", "kind_of_order_is_decided_in_this_method": false}, "notes_on_the_results": {"notes": ["The remaining notes are on the crystal's structure and ground state.", "The magnetic order is undecided, since the lowest states are too close to rank with confidence.", "The gap depends on the order: in r²SCAN+U and on the same k-points, another state, with a net moment of 2.0 μB per formula unit, has a gap that is 0.12 eV narrower."]}, "run_times": {"this_property": ["HSE06 single point with band energies (24 atoms, 18 k-points, bands at 8 k-points, spin-polarised): 35 s on 16 vCPUs (AMD EPYC)."]}}